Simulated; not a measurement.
{"material": "amorphous Si₆₄Al₂₀Ti₁₆ oxide", "nominal_atomic_percent": {"Al": 6.9, "O": 65.52, "Si": 22.07, "Ti": 5.52}, "how_its_cells_were_made": "The learned potential PET-MAD-S 1.6 cooled 6 melts of about 100 atoms (starting temperature 3800 to 4300 K) at 84 to 96 K/ps, with its pressure corrected to DFT's, to 45% of their starting temperature, and then to 300 K in a few ps. VASP, in r²SCAN+rVV10 without spin, then relaxed each glass's atoms and volume at 0 K. Springs kept the hot anions from pairing. So fast a quench leaves more disorder than a real glass has, and the composition may really crystallise or unmix.", "cell": "Number 3 of 6. One cell's values scatter about the glass's.", "atoms_in_the_cell": {"Al": 6, "O": 65, "Si": 22, "Ti": 6}, "structure": {"method": "A learned potential's quench, last relaxed in r²SCAN+rVV10 by our DFT code.", "cubic_cell_side_angstrom": 11.056, "positions_angstrom": {"Al": [[10.97, 5.89, 8.08], [2.11, 2.91, 4.5], [10.19, 10.59, 8.89], [5.01, 9.1, 8.08], [0.5, 8.85, 1.42], [1.91, 10.59, 7.49]], "O": [[8.89, 9.87, 9.75], [1.01, 1.06, 7.04], [6.28, 9.65, 9.14], [2.57, 7.96, 9.9], [4.25, 5.97, 10.64], [2.75, 5.71, 8.49], [6.0, 2.99, 7.89], [1.05, 7.93, 4.49], [10.53, 1.72, 2.67], [0.87, 9.95, 8.79], [7.78, 7.52, 9.44], [2.53, 3.39, 7.11], [7.17, 8.21, 3.1], [3.61, 10.83, 10.91], [9.52, 8.0, 4.32], [1.91, 3.04, 2.75], [9.04, 3.47, 9.71], [6.17, 6.67, 1.27], [7.58, 9.79, 5.15], [3.56, 10.34, 8.3], [3.08, 1.5, 4.82], [0.75, 5.48, 6.58], [3.01, 7.16, 6.04], [1.52, 0.98, 0.96], [5.42, 4.2, 1.22], [5.31, 9.36, 6.41], [7.5, 7.2, 5.61], [7.73, 1.35, 9.06], [8.93, 2.03, 5.72], [7.19, 8.98, 0.52], [4.72, 7.48, 8.52], [8.37, 0.35, 2.7], [4.85, 2.42, 3.18], [9.3, 6.14, 7.46], [10.63, 10.16, 2.02], [2.06, 9.66, 6.11], [0.36, 4.1, 8.77], [2.23, 9.15, 1.71], [6.5, 0.59, 6.85], [10.99, 7.4, 2.17], [8.01, 2.94, 2.85], [4.93, 8.92, 1.89], [10.34, 1.21, 9.45], [0.49, 7.45, 8.41], [8.81, 1.69, 0.5], [9.77, 10.75, 7.18], [0.41, 3.15, 5.14], [10.9, 5.66, 4.08], [6.39, 1.65, 1.28], [7.11, 5.23, 7.32], [3.66, 0.09, 2.54], [8.74, 4.86, 5.2], [3.87, 2.14, 0.82], [5.19, 1.08, 9.24], [3.47, 8.88, 4.07], [9.93, 5.76, 9.86], [10.4, 10.98, 4.51], [2.31, 4.68, 4.85], [2.55, 1.5, 9.19], [4.65, 4.92, 6.52], [0.19, 8.64, 10.81], [5.44, 0.16, 4.5], [6.8, 5.16, 10.26], [0.09, 3.74, 0.38], [6.49, 3.45, 5.37]], "Si": [[3.09, 0.74, 1.03], [3.54, 9.33, 2.54], [4.29, 1.07, 3.88], [3.58, 6.78, 9.39], [7.95, 8.34, 4.51], [6.38, 1.45, 8.22], [8.21, 5.93, 6.28], [10.44, 4.22, 10.1], [7.91, 1.66, 1.85], [0.66, 4.78, 5.14], [5.98, 4.11, 6.76], [8.95, 1.86, 9.96], [7.53, 9.09, 9.98], [9.99, 0.18, 2.96], [1.06, 8.41, 9.52], [5.18, 2.67, 1.6], [6.39, 8.22, 1.69], [6.22, 10.48, 5.75], [10.86, 7.26, 3.73], [2.39, 8.4, 5.21], [3.76, 0.45, 9.44], [5.63, 5.52, 0.29]], "Ti": [[8.09, 5.85, 9.19], [0.7, 2.48, 1.63], [10.33, 0.86, 6.03], [8.13, 3.22, 4.67], [2.93, 5.46, 6.67], [1.48, 2.56, 8.12]]}}, "density": {"method": "The volume that VASP's r²SCAN+rVV10 gave after the learned potential's quench.", "known_error": "It was 4% from the measured density (root mean square) in 45 oxide glasses and dense films.", "g_per_cm3": 2.59}, "thermal_conductivity": {"method": "Calculated by the harmonic theory of Allen and Feldman, in r²SCAN+rVV10 without spin, by our plane-wave PAW DFT code. That relaxed the cell's atoms again at its volume, to 0.003 eV/Å, and found its force constants by perturbation theory, at 500 eV and Γ. They were interpolated to 4×4×4 wavevectors, with the long-ranged forces of the Born charges. A mode's diffusivity sums its couplings to the others by the heat flux, and we gave that sum's delta function a Gaussian's standard deviation of 1.4 meV, which is four spacings of the lower half of the modes. The modes have Bose–Einstein statistics, and the structure is frozen at every temperature. Anharmonicity, the long free paths of sound waves, any electrons' heat and a film's interfaces are left out.", "known_error": "It usually reads low, and it failed its check on films. For about 55 bulk oxide glasses at room temperature, it gave a median 0.8 of the measured value, and 0.65 to 1.1 for eight in ten. About a quarter of those were measured as diffusivities, which we multiplied by our own heat capacities. For 19 oxide and nitride films the median was 0.8 too, but that range was 0.5 to 1.6, and it predicted the changes between one laboratory's films no better than assuming none. In–Zn and In–Ga–Zn oxides read 0.45 to 0.75, and no oxide of Hf or Zr could be checked. Other temperatures are nearly unchecked, and the cold values can be much lower still, as Si₃N₄'s was at 100 K.", "at_300_k_w_per_m_k": 1.0, "along_x_y_and_z_at_300_k_w_per_m_k": [0.983, 0.948, 1.08], "by_temperature_w_per_m_k": {"100 K": 0.515, "150 K": 0.711, "200 K": 0.843, "250 K": 0.936, "300 K": 1.0, "400 K": 1.1, "500 K": 1.15, "600 K": 1.19}}, "dielectric_response": {"method": "Perturbation theory in r²SCAN+rVV10 by our DFT code, on a shifted 2×2×2 mesh, with the ions' part from the harmonic modes at Γ. One soft mode can dominate that part in a cell.", "known_error": "These weren't themselves checked against measurements. In 356 oxide cells both constants were a median 2% above those of a method in VASP, whose static constant erred by about 25% against measured oxides. That one was 1.6 to 1.8 times too high for five of nine films with much La or Zr, and only 0.4 to 0.6 of the four highest measured constants, those of Nb₂O₅, SrTa₂O₆, LaLuO₃ and a bismuth borate.", "electronic_dielectric_constant": 2.62, "static_dielectric_constant": 5.79, "mean_born_charges_e": {"Al": 2.82, "O": -1.77, "Si": 3.41, "Ti": 3.87}}, "run_times": ["r²SCAN+rVV10 relaxation, perturbation theory with a field and Allen–Feldman sums in our DFT code (99 atoms): 521 s on 16 vCPUs (AMD EPYC)."]}